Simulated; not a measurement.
{"formula": "ScTiV2O6", "space_group": "R3", "property": "relaxed structure and formation energy", "method": {"name": "r²SCAN+U (U = 1.4 eV on Ti and 1 eV on V)", "program": "dft", "known_error": "On oxides and halides with a U in our tests, it missed measured formation enthalpies by 0.03 eV per atom and volumes by 1% on average. Its competing phases and elements may have used any of our builds. Put on one zero, their energies agreed within 0.13 meV per atom in nine of ten, but about one magnetic run in fifty ended in another state."}, "notes": ["A learned potential took the relaxation's first steps, and DFT finished it. No distortion of lower symmetry was looked for, except any that an order of spins or orbitals brings, so the crystal may be unstable against one.", "The hull is built from a list of measured and predicted phases of these elements, in the same method. Most of those were relaxed by a learned potential and then loosely by DFT, which in a few left the potential's cell as it was.", "The energies of the metals with a U, and of O₂, F₂ and Cl₂, each have a shift that is fitted to measured formation enthalpies.", "A label such as V1 counts that element's sites, in the structure's order.", "The formation energy is relative to hcp Sc (ferromagnetic in r²SCAN, unlike the real metal; the moments lower that metal by about 40 meV per Sc atom), Ti's fitted energy, V's fitted energy and O₂'s fitted energy.", "Our list of phases has no other structure of this formula, so none was compared.", "Its gap is called direct or indirect in the zone of the magnetic cell, which is twice as large as the crystal's primitive cell and folds its bands.", "In our tests on oxides, the gap in r²SCAN with a U missed measured ones by 0.5 eV on average, and was about as often too wide as too narrow.", "r²SCAN+U can choose the wrong magnetic order, or give one to a crystal that really has none."], "caution": "Some of these results are doubtful; see the notes after them.", "structure": {"cell": {"a": 5.14, "c": 13.99}, "sites": [["Sc", "3a", 0, 0, 0], ["Ti", "3a", 0, 0, 0.4984], ["V", "3a", 0, 0, 0.2965], ["V", "3a", 0, 0, 0.7957], ["O", "9b", 0.0171, 0.6743, 0.5601], ["O", "9b", 0.0422, 0.3753, 0.062]], "relaxed_in": "r²SCAN+U (U = 1.4 eV on Ti and 1 eV on V)", "before_relaxation": {"source": "a calculated one from the Alexandria database", "space_group": "R3", "cell": {"a": 5.208, "c": 14.202}, "sites": [["Sc", "3a", 0, 0, 0], ["Ti", "3a", 0, 0, 0.4985], ["V", "3a", 0, 0, 0.296], ["V", "3a", 0, 0, 0.7946], ["O", "9b", 0.0171, 0.6784, 0.5595], ["O", "9b", 0.046, 0.3728, 0.0613]]}}, "values": {"formation_energy_eV_per_atom": -3.037, "energy_above_hull_meV_per_atom": 31, "band_gap_eV": 0.61, "gap_is_direct": false, "least_direct_gap_eV": 0.66, "density_g_per_cm3": 4.52, "volume_Å3_per_atom": 10.67, "magnetic_order": "antiferromagnetic", "kind_of_order_is_decided_in_this_method": true, "net_moment_μB_per_formula_unit": 0.0, "dimensions_of_bonding": 3, "is_polar": true, "nearest_neighbours_Å": {"Ti–O": 1.92, "Sc–O": 2.03, "V–O": 2.03}, "neighbours": {"Sc": "6 O (3 at 2.03 and 3 at 2.22 Å) [ScO₆ octahedron, angles 80 to 103°]", "Ti": "6 O (3 at 1.92 and 3 at 2.08 Å) [TiO₆ octahedron, angles 77 to 101°]", "V1": "6 O (3 at 2.03 and 3 at 2.04 Å) [VO₆ octahedron, angles 79 to 99°]", "V2": "6 O (3 at 2.06 and 3 at 2.14 Å) [VO₆ octahedron, angles 83 to 101°]", "O1": "1 Ti at 1.92 Å, 2 V at 2.03 and 2.14 Å and 1 Sc at 2.22 Å", "O2": "1 Sc at 2.03 Å, 2 V at 2.04 and 2.06 Å and 1 Ti at 2.08 Å"}, "shortest_distances_of_other_pairs_Å": {"Ti–V": 2.82, "Sc–V": 2.86, "Sc–Ti": 3.76, "V–V": 3.77}, "lowest_mixture_of_other_formulas": [{"formula": "TiVO3", "space_group": "R-3", "share_of_atoms": 0.5, "formation_energy_eV_per_atom": -2.905, "structure_is_from": "the Materials Project"}, {"formula": "Sc2O3", "space_group": "Ia-3", "share_of_atoms": 0.25, "formation_energy_eV_per_atom": -3.946, "structure_is_from": "the Materials Project"}, {"formula": "V2O3", "space_group": "C2/c", "share_of_atoms": 0.25, "formation_energy_eV_per_atom": -2.517, "structure_is_from": "the Materials Project"}], "energy_above_that_mixture_meV_per_atom": 31}, "notes_on_the_results": {"notes": ["Through its 6 O, Sc shares a face with 1 V, edges with 3 V, and corners with 6 Ti and 3 V. Through its 6 O, Ti shares a face with 1 V, edges with 3 V, and corners with 6 Sc and 3 V. Through its 6 O, V1 shares a face with 1 Ti, edges with 3 Sc, and corners with 3 Ti and 6 V (V–O–V 130 to 134°). Through its 6 O, V2 shares a face with 1 Sc, edges with 3 Ti, and corners with 3 Sc and 6 V (V–O–V 130 to 134°).", "Occupations of the d shells' natural orbitals, out of 1 for each spin, with U = 1.4 eV on Ti and 1 eV on V: Ti, majority 0.29 × 2, 0.20, 0.19 × 2 and minority 0.28 × 2, 0.16, 0.15 × 2; V1, majority 0.97 × 2, 0.25 × 2, 0.22 and minority 0.21 × 2, 0.10, 0.07 × 2; V2, majority 0.90 × 2, 0.86, 0.18 × 2 and minority 0.15 × 2, 0.06, 0.05 × 2.", "The electrons with a U may settle in several states, and this is the lowest that a search found in this cell."]}, "run_times": {"relaxation_and_ground_state": ["The learned potential PET-OMat, first guess at the structure, which DFT may not use (10 atoms): 10 s on 4 vCPUs (AMD EPYC).", "r²SCAN+U single point, 7 runs: from 7 s (10 atoms, 200 k-points, light settings) to 16 s (10 atoms, 200 k-points, spin-polarised, light settings) on 4 vCPUs (AMD EPYC), summing to 89 s.", "r²SCAN+U single point, 11 runs (spin-polarised): from 10 s (20 atoms, 100 k-points, light settings) to 92 s (20 atoms, 256 k-points) on 16 vCPUs (AMD EPYC), summing to 5.5 min.", "r²SCAN+U search for the lowest filling of the orbitals, 2 runs (spin-polarised, light settings): 11 s (20 atoms, 16 k-points) and 31 s (10 atoms, 25 k-points) on 4 vCPUs (AMD EPYC).", "r²SCAN+U relaxation, 5 runs (spin-polarised): from 16 s (10 atoms, 200 k-points, 7 steps) to 86 s (20 atoms, 90 k-points, 15 steps) on 16 vCPUs (AMD EPYC), summing to 3.4 min.", "r²SCAN+U single point with band energies, 2 runs (20 atoms, 256 k-points, spin-polarised): 28 s (bands at 40 k-points) and 51 s (bands at 119 k-points) on 16 vCPUs (AMD EPYC).", "Together these used 2.9 vCPU-hours."]}}